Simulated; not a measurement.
{"formula": "LiPN2", "space_group": "I-42d", "property": "elastic stiffness", "method": {"name": "r²SCAN, from the stresses under strains of about 1% with the atoms relaxed, at 0 K", "program": "dft", "known_error": "In our tests of r²SCAN on semiconductors and insulators without moments, the bulk modulus was typically 6% from the measured one (167 crystals), and the shear modulus 4%, mostly too high (57)."}, "notes": ["The constants are the independent ones, in Voigt's notation, with x along a and y in the plane of a and b.", "The first three moduli are a polycrystal's, as Hill's means of Reuss's and Voigt's bounds, and they give the sound speeds and the Debye temperature. The hydrostatic bulk modulus is a single crystal's, in the limit of zero pressure. The minimum conductivity is Cahill's estimate of what vibrations alone would carry in the same solid fully disordered, at high temperature, and isn't the crystal's.", "An elastically stable crystal can still have unstable vibrations.", "The remaining notes are on the crystal's structure and ground state.", "The gap in r²SCAN is typically 20 to 30% too narrow, by our tests."], "structure": {"cell": {"a": 4.527, "c": 7.252}, "sites": [["Li", "4a", 0, 0, 0], ["P", "4b", 0, 0, 0.5], ["N", "8d", 0.3314, 0.25, 0.125]], "relaxed_in": "r²SCAN", "starting_structure": "a measured one from the Crystallography Open Database"}, "values": {"bulk_modulus_GPa": 145, "shear_modulus_GPa": 107, "young_modulus_GPa": 258, "poisson_ratio": 0.2, "elastically_stable": true, "elastic_constants_GPa": {"C11": 280, "C12": 21.8, "C13": 123, "C33": 222, "C44": 166, "C66": 102}, "density_g_per_cm3": 2.95, "hydrostatic_bulk_modulus_GPa": 145, "bulk_modulus_bounds_GPa": [145, 146], "shear_modulus_bounds_GPa": [93.6, 121], "universal_anisotropy_index": 1.5, "bulk_over_shear_modulus": 1.36, "young_moduli_along_x_y_z_GPa": [202, 202, 122], "linear_compressibilities_along_x_y_z_per_TPa": [2.69, 2.69, 1.53], "longitudinal_sound_speed_km_per_s": 9.9, "transverse_sound_speed_km_per_s": 6.03, "mean_sound_speed_km_per_s": 6.67, "debye_temperature_K": 944, "minimum_lattice_thermal_conductivity_W_per_m_K": 2.8}, "ground_state": {"method": "r²SCAN", "program": "dft", "energy_above_hull_meV_per_atom": 0, "magnetic_order": "none"}, "run_times": {"this_property": ["r²SCAN relaxation in a fixed cell for the elastic constants, 5 runs (8 atoms, 245 k-points): from 4 s (1 step) to 16 s (5 steps) on 4 vCPUs, summing to 50 s."]}}